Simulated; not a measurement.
{"formula": "Ta4Nb4Mo3", "space_group": "C2/m", "property": "Bader charges", "method": {"name": "r²SCAN, with Bader's analysis of the density", "program": "our DFT code", "known_error": "In our tests on over 100 crystals, our DFT code's and VASP's mean charges of an element differed by 0.01 e in the median, and by about 0.3 e at most, in perchlorates, where our DFT code's match a calculation with all the electrons."}, "notes": ["Sites are numbered by element in the order of the structure's list, and are given only where an element's atoms differ by 0.05 e or more.", "A Bader charge is not an oxidation state: in a salt it's usually smaller, and in an alloy it also counts how the atoms share the space.", "Our own script averages the atoms' charges, and gives any maximum of the density on a bond between two like atoms of a non-metal or metalloid to those atoms.", "Electrons between the atoms, as in an electride, count as an atom's unless the density has a maximum there.", "The values leave out spin–orbit coupling."], "structure": {"cell": {"a": 28.879, "b": 4.578, "c": 2.88, "beta": 93.5}, "sites": [["Ta", "4i", 0.0903, 0, 0.7413], ["Ta", "4i", 0.2735, 0, 0.1883], ["Nb", "4i", 0.1803, 0, 0.4319], ["Nb", "4i", 0.4549, 0, 0.6555], ["Mo", "2a", 0, 0, 0], ["Mo", "4i", 0.3648, 0, 0.9074]], "relaxed_in": "r²SCAN", "starting_structure": "a calculated one from the Alexandria database"}, "values": {"mean_charges_e": {"Ta": 0.1, "Nb": 0.31, "Mo": -0.55}, "charges_of_unlike_sites_e": {"Ta1": 0.18, "Ta2": 0.02, "Nb1": 0.28, "Nb2": 0.34}, "mean_basin_volumes_Å3": {"Ta": 17.5, "Nb": 16.1, "Mo": 18.5}}, "ground_state": {"method": "r²SCAN", "program": "our DFT code", "energy_above_hull_meV_per_atom": 52, "magnetic_order": "none"}, "run_times": {"this_property": ["Our DFT code, r²SCAN single point with Bader charges (11 atoms, 480 k-points): 30 s on 16 vCPUs (AMD EPYC)."]}}